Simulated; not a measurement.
{"material": "amorphous As₁₁Te₈₉", "family": "selector and phase-change alloys", "design": {"base": "Te", "second": "As", "second_percent": 11, "third": null, "third_percent": 0, "fourth": null, "fourth_percent": 0}, "nominal_atomic_percent": {"As": 11.0, "Te": 89.0}, "method": "One cell of this glass. A learned potential (a NEP) made a melt of about 100 atoms at 1400 K. The DFT code then cooled it on r²SCAN+rVV10's own forces, from 1200 to 300 K at 14 K/ps under 0.3 GPa, at Γ, with large-core PAW datasets, a cutoff of 300 eV, a smearing of 0.15 eV, steps of 12 fs and a loose convergence of the electrons. It then relaxed the atoms and the volume at 0 K, with its usual datasets. One cell's values scatter about the glass's. The load was chosen to bring six trial glasses near their measured densities when a learned potential cooled them. So fast a quench leaves more disorder than a real glass has, and the composition may really crystallise or unmix. The DFT code calculated the cells in r²SCAN+rVV10 at Γ, without spin. A cell counts as relaxed if no force is over 0.15 eV/Å. A learned potential proposes how the ions follow a strain or a field, and directions in which it slides are pinned. That can leave one cell's modulus a fifth too high. The moduli are Voigt's averages, an upper bound. Neighbours are counted within 0.4 Å of the sum of their covalent radii but not across four-membered rings, and their means are over the atoms. The mean bond length averages each kind of bond's median. The formation energy is from the elements' crystals, in the same build and at the same cutoff but on their own k-meshes, with no correction. The electrons' responses are plain r²SCAN's. ε∞ and the Born charges are by perturbation theory, on a shifted 2×2×2 mesh. The spectrum is the DFT code's, of independent electrons on a 2×2×2 mesh, with the empty bands raised by HSE06's shift. Tauc's line is fitted where α is 100,000 to 400,000 per cm. The index is at 1550 nm, from that spectrum alone. The index leaves out the defects' absorption, below the Tauc gap or under 0.25 eV in r²SCAN. A nearly gapless cell's index can be a fifth from the others'. In plain r²SCAN this cell's gap is 0.61 eV at Γ, but 0.34 eV on the spectrum's mesh, so a gap at Γ overstates its band gap.", "check_against_measurements": "None of these values has been checked against measurements.", "atoms_in_the_cell": {"As": 10, "Te": 87}, "density_g_per_cm3": 5.606, "youngs_modulus_gpa": null, "mean_coordination": 2.33, "mean_bond_length_angstrom": 2.787, "formation_energy_ev_per_atom": 0.119, "static_dielectric_constant": 31.5, "refractive_index": 5.078, "tauc_gap_ev": 0.508, "bulk_modulus_gpa": null, "shear_modulus_gpa": null, "electronic_dielectric_constant": 20.19, "hse06_gap_between_levels_at_gamma_ev": 0.889, "failures": [], "structure_relaxed_by_dft": {"cubic_cell_side_angstrom": 15.198, "positions_angstrom": {"As": [[5.888, 2.254, 4.214], [4.001, 15.171, 9.127], [11.481, 1.401, 1.197], [2.858, 4.312, 12.092], [5.836, 5.974, 5.789], [12.074, 15.136, 12.918], [4.043, 10.156, 2.758], [4.818, 0.926, 12.614], [11.677, 9.688, 4.274], [5.574, 1.915, 6.646]], "Te": [[2.397, 1.925, 13.264], [14.131, 3.071, 14.362], [14.265, 7.542, 3.511], [14.229, 7.0, 8.551], [3.229, 2.575, 0.962], [3.414, 13.964, 0.355], [1.483, 6.018, 13.574], [6.102, 7.715, 8.866], [12.107, 5.211, 2.356], [3.253, 11.036, 14.852], [1.58, 5.883, 8.802], [0.432, 13.429, 2.476], [6.796, 10.101, 0.764], [4.246, 13.814, 11.399], [13.385, 7.473, 11.169], [5.441, 5.184, 14.535], [7.587, 14.661, 8.621], [4.034, 9.12, 5.289], [0.729, 10.411, 12.589], [12.439, 6.158, 14.743], [6.578, 11.689, 9.483], [12.842, 3.724, 5.094], [7.626, 9.248, 3.588], [13.47, 10.238, 11.297], [6.817, 13.802, 6.044], [4.468, 12.67, 3.527], [3.421, 7.827, 14.532], [8.356, 7.982, 14.683], [11.421, 8.638, 6.718], [8.072, 5.75, 9.034], [1.636, 11.034, 8.329], [1.54, 14.71, 9.943], [9.891, 11.019, 13.139], [9.779, 7.249, 3.156], [6.161, 7.919, 11.661], [9.306, 0.289, 0.017], [10.32, 7.255, 9.901], [9.512, 11.227, 4.216], [0.944, 13.188, 5.228], [4.778, 4.264, 7.482], [3.536, 3.333, 3.846], [8.697, 10.247, 8.288], [14.923, 5.572, 5.325], [14.062, 1.807, 3.369], [7.32, 6.108, 1.264], [5.729, 10.907, 13.343], [10.748, 14.62, 2.824], [10.0, 5.492, 13.6], [8.114, 2.043, 7.485], [9.855, 6.449, 5.809], [5.008, 2.225, 10.33], [6.945, 13.347, 2.659], [12.965, 2.121, 11.796], [1.481, 8.974, 6.476], [8.629, 1.559, 12.818], [7.377, 4.393, 4.395], [2.688, 9.884, 10.593], [0.961, 3.725, 10.377], [11.089, 4.678, 10.775], [6.011, 14.476, 0.096], [14.915, 0.652, 8.105], [1.315, 10.408, 2.22], [10.026, 11.493, 0.771], [10.03, 3.442, 1.843], [3.807, 6.347, 4.154], [12.774, 12.356, 1.476], [4.866, 12.234, 7.322], [5.98, 2.457, 0.271], [12.574, 4.124, 8.32], [9.926, 14.883, 11.202], [0.32, 13.499, 13.41], [9.242, 0.808, 4.89], [10.39, 12.577, 8.302], [11.725, 0.334, 6.11], [11.326, 1.587, 8.532], [14.35, 0.288, 15.002], [12.987, 11.839, 5.072], [2.871, 15.074, 5.575], [11.35, 8.872, 0.287], [13.522, 13.531, 11.401], [6.965, 5.233, 12.023], [0.32, 3.549, 1.822], [1.393, 7.544, 1.665], [14.007, 10.019, 0.441], [12.903, 11.492, 7.845], [1.515, 2.081, 6.677], [8.014, 12.838, 12.397]]}}, "notes_on_the_results": {"why_null": "Values of youngs_modulus_gpa, bulk_modulus_gpa and shear_modulus_gpa that aren't known to be sound are left out."}, "run_times": ["melt and quench on a learned NEP in LAMMPS, and an anneal on PET-MAD-S 1.6, of which only 4 hot melts are used here, 6 runs (97 to 104 atoms): 796 to 1,253 s each on 4 vCPUs (AMD EPYC).", "r²SCAN+rVV10 dynamics in the DFT code, for one of a quench's four stages, 16 runs (97 to 104 atoms): 138 to 254 s each on one H100.", "r²SCAN+rVV10 relaxation, 4 runs (97 to 104 atoms): 258 to 444 s each on 8 vCPUs (AMD EPYC).", "r²SCAN optical spectrum and HSE06 levels in the DFT code, 4 runs (97 to 104 atoms): 148 to 199 s each on 16 vCPUs (AMD EPYC).", "r²SCAN+rVV10 elastic constants in the DFT code, with the ions' moves proposed by the learned potential PET-MAD-S 1.6, 4 runs (97 to 104 atoms): 230 to 403 s each on 16 vCPUs (AMD EPYC).", "r²SCAN response to a field in the DFT code, 3 runs (97 to 104 atoms): 38 to 43 s each on one H100.", "r²SCAN+rVV10 force constants in the DFT code, along moves proposed by the learned potential PET-MAD-S 1.6, 3 runs (97 to 104 atoms): 177 to 221 s each on 16 vCPUs (AMD EPYC, Intel Xeon)."]}